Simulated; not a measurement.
{"formula": "RaSrCo2O6", "space_group": "Amm2", "property": "relaxed structure and formation energy", "method": {"name": "r²SCAN+U (U = 2.3 eV on Co)", "program": "dft", "known_error": "On oxides and halides with a U in our tests, it missed measured formation enthalpies by 0.03 eV per atom and volumes by 1% on average."}, "notes": ["One compound that might be among its lowest competing phases, Ra₈Co₇O₂₁ (structure by analogy, space group Fdd2, with 72 atoms in its primitive cell), went uncalculated, so the energy above the hull may be too low.", "DFT took every step of the relaxation. No distortion of lower symmetry was looked for, except any that an order of spins or orbitals brings, so the crystal may be unstable against one.", "The values with spin–orbit coupling rest on a further run, with no atom moved and the spins started along c. All the others leave it out.", "The hull is built from a list of measured and predicted phases of these elements, in the same method. Most of those were relaxed by a learned potential and then loosely by DFT, which in a few left the potential's cell as it was.", "The energies of the metals with a U, and of O₂, F₂ and Cl₂, each have a shift that is fitted to measured formation enthalpies.", "A label such as O1 counts that element's sites, in the structure's order.", "The formation energy is relative to bcc Ra, fcc Sr (ferromagnetic in r²SCAN, unlike the real metal; the moments lower that metal by about 8 meV per Sr atom), Co's fitted energy and O₂'s fitted energy.", "Our list of phases has no other structure of this formula, so none was compared.", "Nearly all the compounds of Ra from which the hull is built are copies of like elements' compounds, so a missing competing phase is likelier than usual.", "Radium has no stable isotope, so this crystal is radioactive.", "Its gap is called direct or indirect in the zone of the magnetic cell, which is twice as large as the crystal's primitive cell and folds its bands.", "In our tests on oxides, the gap in r²SCAN with a U missed measured ones by 0.5 eV on average, and was about as often too wide as too narrow.", "r²SCAN+U can choose the wrong magnetic order, or give one to a crystal that really has none.", "With a U, an order of the d orbitals can distort a crystal far more than it really does."], "caution": "Some of these results are doubtful; see the notes after them.", "structure": {"cell": {"a": 4.752, "b": 5.643, "c": 9.755}, "sites": [["Ra", "2a", 0, 0, 0], ["Sr", "2b", 0.5, 0, 0.3338], ["Co", "4c", 0.2494, 0, 0.6657], ["O", "2a", 0, 0, 0.5147], ["O", "2b", 0.5, 0, 0.8149], ["O", "4d", 0, 0.2217, 0.7406], ["O", "4e", 0.5, 0.2209, 0.5919]], "relaxed_in": "r²SCAN+U (U = 2.3 eV on Co)", "before_relaxation": {"source": "a guess, made by putting other elements into another crystal's structure, with its cell estimated from like compounds, by learned potentials and a fit to DFT's volumes", "space_group": "P-6m2", "cell": {"a": 5.561, "c": 4.677}, "sites": [["Ra", "1a", 0, 0, 0], ["Sr", "1d", "1/3", "2/3", 0.5], ["Co", "2i", "2/3", "1/3", 0.2425], ["O", "3j", 0.5125, 0.4875, 0], ["O", "3k", 0.8162, 0.1838, 0.5]]}}, "values": {"formation_energy_eV_per_atom": -1.885, "energy_above_hull_meV_per_atom": 38, "band_gap_eV": 1.33, "gap_is_direct": false, "least_direct_gap_eV": 1.45, "density_g_per_cm3": 6.7, "volume_Å3_per_atom": 13.08, "magnetic_order": "antiferromagnetic", "kind_of_order_is_decided_in_this_method": false, "net_moment_μB_per_formula_unit": 0.0, "formation_energy_with_spin_orbit_eV_per_atom": -1.885, "band_gap_with_spin_orbit_eV": 1.26, "dimensions_of_bonding": 3, "is_polar": false, "nearest_neighbours_Å": {"Co–O": 1.87, "Sr–O": 2.81, "Ra–O": 2.82}, "neighbours": {"Ra": "12 O (6 at 2.82, 2 at 2.98 and 4 at 2.99 Å) [RaO₁₂ anticuboctahedron]", "Sr": "12 O at 2.81 to 2.99 Å [SrO₁₂ anticuboctahedron]", "Co": "6 O (4 at 1.87, 1 at 1.88 and 1 at 1.89 Å) and 2 Co at 2.37 and 2.38 Å [CoO₆ octahedron, angles 84 to 96°]", "O1, O2, O3 and O4": "2 Co at 1.87 to 1.89 Å (78 to 79° apart), 2 Ra at 2.82 to 2.99 Å and 2 Sr at 2.81 to 2.99 Å"}, "shortest_distances_of_other_pairs_Å": {"Sr–Co": 3.45, "Ra–Co": 3.46}, "lowest_mixture_of_other_formulas": [{"formula": "RaCoO3", "space_group": "P6_3/mmc", "share_of_atoms": 0.5, "formation_energy_eV_per_atom": -1.898, "structure_is_by_analogy": true}, {"formula": "Sr6Co5O15", "space_group": "R3", "share_of_atoms": 0.236, "formation_energy_eV_per_atom": -2.112, "structure_is_from": "the Materials Project"}, {"formula": "SrCo3O6", "space_group": "C2", "share_of_atoms": 0.182, "formation_energy_eV_per_atom": -1.619, "structure_is_by_analogy": true}, {"formula": "SrO2", "space_group": "C2/c", "share_of_atoms": 0.082, "formation_energy_eV_per_atom": -2.196, "structure_is_from": "OQMD"}], "energy_above_that_mixture_meV_per_atom": 38}, "notes_on_the_results": {"notes": ["The crystal's structure is within 0.1 Å of space group P-6m2.", "The crystal's relaxation began in space group P-6m2 with 10 atoms in the primitive cell, and didn't keep that symmetry.", "Through its 12 O, Ra shares faces with 2 Ra, 6 Sr and 6 Co, and corners with 6 Ra and 6 Co. Through its 12 O, Sr shares faces with 6 Ra, 2 Sr and 6 Co, and corners with 6 Sr and 6 Co. Through its 6 O, Co shares faces with 3 Ra, 3 Sr and 2 Co, and corners with 3 Ra and 3 Sr.", "The SrO₂ in the mixture lies 9 meV per atom below a measured form, which is in space group I4/mmm (COD 1010114).", "The magnetic order is undecided, since the lowest states are too close to rank with confidence.", "The gap depends on the order: in r²SCAN+U and on the same k-points, another state, with a net moment of 2.0 μB per formula unit, has a gap that is 0.10 eV narrower.", "Occupations of the d shells' natural orbitals, out of 1 for each spin, with U = 2.3 eV on Co: Co, majority 1.00, 0.99 × 2, 0.55, 0.54 and minority 0.99, 0.97, 0.44, 0.43, 0.23.", "The electrons with a U may settle in several states, and this is the lowest that a search found in this cell. The orbitals with a U have less symmetry than the starting structure, and the atoms were free to follow."]}, "run_times": {"relaxation_and_ground_state": ["r²SCAN+U single point, 33 runs: from 20 s (10 atoms, 48 k-points, light settings) to 18 min (20 atoms, 60 k-points, spin-polarised, light settings) on 4 vCPUs (Intel Xeon), summing to 84 min.", "r²SCAN+U single point (20 atoms, 64 k-points, spin-polarised, light settings): 2.6 min on 16 vCPUs (AMD EPYC).", "r²SCAN+U search for the lowest filling of the orbitals, 4 runs (spin-polarised, light settings): from 47 s (20 atoms, 12 k-points) to 7.7 min (10 atoms, 3×3×3 k-mesh) on 4 vCPUs (Intel Xeon), summing to 17 min.", "r²SCAN+U relaxation, 2 runs (10 atoms, spin-polarised): 11 min (162 k-points, 8 steps) and 19 min (72 k-points, 15 steps) on 4 vCPUs (Intel Xeon).", "r²SCAN+U relaxation, 8 runs (spin-polarised): from 62 s (10 atoms, 288 k-points, 2 steps) to 35 min (20 atoms, 144 k-points, 16 steps) on 16 vCPUs (Intel Xeon), summing to 61 min.", "r²SCAN+U single point with band energies, 3 runs (20 atoms, spin-polarised): from 21 s (24 k-points, bands at 14 k-points) to 3.1 min (192 k-points, bands at 10 k-points) on 16 vCPUs, summing to 6.5 min.", "r²SCAN+U+SOC single point with band energies (20 atoms, 24 k-points, bands at 14 k-points): 3.6 min on 16 vCPUs (Intel Xeon).", "Together these used 28 vCPU-hours."]}}